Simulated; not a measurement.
{"material": "amorphous Ge₃₈As₃₂S₃₀", "nominal_atomic_percent": {"As": 32.0, "Ge": 38.0, "S": 30.0}, "how_its_cells_were_made": "A learned potential (a NEP) cooled 6 melts of about 100 atoms (starting temperature 1200 K) at 0.7 K/ps, under 0.3 GPa, and another, PET-MAD, annealed them. VASP, in r²SCAN+rVV10 without spin, then relaxed each glass's atoms and volume at 0 K. The melts were cooled under a load, which was chosen to bring six trial glasses near their measured densities. So fast a quench leaves more disorder than a real glass has, and the composition may really crystallise or unmix.", "cells": 6, "density": {"method": "The volume that VASP's r²SCAN+rVV10 gave after the learned potential's quench.", "known_error": "It was about 4% under the measured density in 32 chalcogenide glasses and films.", "g_per_cm3": 4.23}, "thermal_conductivity": {"method": "Calculated by the harmonic theory of Allen and Feldman, in r²SCAN+rVV10 without spin, by our plane-wave PAW DFT code. That relaxed each cell's atoms again at its volume, to 0.003 eV/Å, and found its force constants by perturbation theory, at 300 eV and Γ. They were interpolated to 4×4×4 wavevectors, with the long-ranged forces of the Born charges. Those forces are left out in cells 1, 2, 4 and 6, and the levels there are smeared by 0.05 eV. A mode's diffusivity sums its couplings to the others by the heat flux, and we gave that sum's delta function a Gaussian's standard deviation of 0.53 to 0.56 meV, which is four spacings of the lower half of the modes. The modes have Bose–Einstein statistics, and the structure is frozen at every temperature. Anharmonicity, the long free paths of sound waves, any electrons' heat and a film's interfaces are left out.", "known_error": "It usually reads low, and it failed its check on changes. For about 35 chalcogenide glasses and films at room temperature, it gave a median of about 0.75 of the measured value, and 0.6 to 1.15 for eight in ten. Most bulk selenides read about 0.7, as did Ge₂Sb₂Te₅, the best-measured film, while one laboratory's films and two Te-rich glasses mostly read high. It followed the changes among bulk Ge–Ga–Se glasses, but among like tellurides it did worse than assuming none. Other temperatures are unchecked, and many such glasses soften or crystallise below 600 K.", "numerical_tests": "In tests on about ten chalcogenide cells, another k-point moved the value at 300 K by up to 4%, and the recommended 500 eV by about 1% at most. Leaving out the Born charges' forces lowered it by 2 to 6%. VASP's force constants, with our own sum, gave 7% more in one cell. Twice the atoms moved GeSe₂'s by −1 ± 3%.", "at_300_k_w_per_m_k": 0.236, "its_standard_error_over_the_cells": 0.003, "by_cell_at_300_k_w_per_m_k": {"1": 0.249, "2": 0.229, "3": 0.232, "4": 0.238, "5": 0.242, "6": 0.227}, "thermal_diffusivity_at_300_k_mm2_per_s": 0.148, "by_temperature_w_per_m_k": {"100 K": 0.202, "150 K": 0.221, "200 K": 0.229, "250 K": 0.234, "300 K": 0.236, "400 K": 0.239, "500 K": 0.24, "600 K": 0.241}, "notes_on_the_results": {"cautions": ["Cell 4: Its response to a field was very uneven, or off by over 10% by the program's estimate, so it was run again without the field."]}}, "minimum_thermal_conductivity": {"method": "Cahill and Pohl's formula, for comparison, with the speeds of sound from Voigt's averages of VASP's r²SCAN+rVV10 elastic constants. For those a learned potential proposed how the ions follow a strain.", "known_error": "It reads high. For about 35 chalcogenides, the value at 300 K was a median 1.3 times the measured one, and 1.1 to 2.1 for eight in ten. Such cells' Young's moduli average about 14% under the measured ones, so the speeds are probably a little low.", "longitudinal_and_transverse_speeds_km_per_s": [3.37, 1.9], "at_300_k_w_per_m_k": 0.46, "at_high_temperature_w_per_m_k": 0.48}, "thermodynamics": {"method": "Our harmonic sums over the same r²SCAN+rVV10 modes of our DFT code, at constant volume.", "known_error": "They weren't checked against measurements. They leave out anharmonicity, expansion, the glass transition and the configurational entropy.", "heat_capacity_j_per_g_k": {"100 K": 0.245, "150 K": 0.31, "200 K": 0.345, "250 K": 0.365, "300 K": 0.377, "400 K": 0.39, "500 K": 0.396, "600 K": 0.399}, "vibrational_entropy_at_300_k_j_per_k_and_mole_of_atoms": 34.4, "zero_point_energy_mev_per_atom": 33.7}, "vibrations": {"method": "Our sums over the same harmonic r²SCAN+rVV10 modes and Allen–Feldman diffusivities of our DFT code, with the cells pooled. A participation ratio is 1 where all atoms share a mode's energy equally.", "known_error": "They weren't checked against measurements. In four cells of various glasses, VASP's wavenumbers agreed within about 5 cm⁻¹ (root mean square). So small a cell describes the lowest band poorly, and overstates a localised mode's participation ratio.", "columns": ["per cent of the modes", "their mean diffusivity in mm²/s", "per cent of the conductivity at 300 K", "their mean participation ratio at Γ", "per cent of the infrared intensity at Γ, by the Born charges of cells 3 and 5"], "by_wavenumber_per_cm": {"0 to 50": [7.2, 0.499, 26.4, 0.45, 1.5], "50 to 100": [20.6, 0.265, 39.5, 0.49, 4.5], "100 to 150": [18.3, 0.157, 20.5, 0.42, 6.7], "150 to 200": [11.0, 0.068, 5.2, 0.26, 7.0], "200 to 250": [16.2, 0.044, 4.7, 0.2, 12.3], "250 to 300": [10.9, 0.026, 1.8, 0.12, 26.3], "300 to 350": [8.1, 0.024, 1.2, 0.08, 22.7], "350 to 400": [6.8, 0.018, 0.7, 0.06, 17.9], "400 to 450": [0.8, 0.003, 0.0, 0.04, 1.1]}}, "run_times": ["r²SCAN+rVV10 relaxation, perturbation theory and Allen–Feldman sums in our DFT code, 4 runs (100 atoms): 624 to 704 s each on 16 vCPUs (AMD EPYC).", "r²SCAN+rVV10 relaxation, perturbation theory with a field and Allen–Feldman sums in our DFT code, 3 runs (100 atoms): 454 to 693 s each on 16 vCPUs (AMD EPYC)."]}